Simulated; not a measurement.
{"formula": "Cu(C3H7ON)Cl2·H2O", "space_group": "P2_1/c", "property": "a calculation that gave no result", "of": {"calculation": "magnetocrystalline anisotropy", "settings": {"functional": "r2SCAN", "self-consistent": false}}, "method": {"name": "magnetocrystalline anisotropy, for the crystal as relaxed in r²SCAN+rVV10", "program": "dft"}, "notes": ["The remaining notes are on the crystal's structure and ground state.", "r²SCAN binds monovalent Cu in oxides too weakly against divalent Cu and the metal, by about 0.1 eV for each Cu atom in our test against measurement. So it makes Cu₂O unstable against CuO and Cu, though the real one is stable. r²SCAN binds monovalent Cu in halides too weakly against divalent Cu and the metal, by 0.3 to 0.5 eV for each Cu atom in our tests against measurement. So it makes the real CuCl, CuBr and CuI unstable, and halides with less Cu too stable.", "Without a U, the gap in r²SCAN+rVV10 of a compound with moments on an open d shell can be several times too narrow.", "r²SCAN+rVV10 can choose the wrong magnetic order, or give one to a crystal that really has none."], "caution": "The crystal's structure or ground state is in some doubt; see the notes after the results.", "structure": {"cell": {"a": 9.053, "b": 12.32, "c": 6.827, "beta": 98.66}, "sites": [["N", "4e", 0.1535, 0.054, 0.0927], ["H", "4e", -0.0057, 0.1085, 0.2629], ["H", "4e", 0.0403, 0.1853, 0.9488], ["H", "4e", 0.1136, 0.002, 0.371], ["H", "4e", 0.1592, 0.1125, 0.8072], ["H", "4e", 0.1833, 0.1364, 0.3634], ["H", "4e", 0.2246, 0.5981, 0.68], ["H", "4e", 0.2387, 0.1997, 0.0017], ["H", "4e", 0.4798, 0.5199, 0.2398], ["H", "4e", 0.4744, 0.1157, 0.3895], ["Cu", "4e", 0.3733, 0.6929, 0.3544], ["C", "4e", 0.1079, 0.0764, 0.2839], ["C", "4e", 0.147, 0.1434, 0.9532], ["C", "4e", 0.2209, 0.5377, 0.5623], ["O", "4e", 0.2765, 0.556, 0.4073], ["O", "4e", 0.4823, 0.0941, 0.2528], ["Cl", "4e", 0.2137, 0.7045, -0.0037], ["Cl", "4e", 0.4675, 0.1667, 0.688]], "relaxed_in": "r²SCAN+rVV10", "starting_structure": "a measured one from the Crystallography Open Database"}, "ground_state": {"method": "r²SCAN+rVV10", "program": "dft", "energy_above_hull_meV_per_atom": 152, "magnetic_order": "ferromagnetic", "kind_of_order_is_decided_in_this_method": false}, "notes_on_the_results": {"notes": ["The anisotropy is not settled, since second variation couldn't be solved, and self-consistent runs alone aren't made for an order of so low a symmetry. The finest k-mesh has 12 points, with a smearing of 0.05 eV.", "The remaining notes are on the crystal's structure and ground state.", "Its volume ends 6% smaller than in the measured structure from which it began. The calculation leaves out thermal and zero-point expansion.", "The magnetic order is undecided, since the lowest states are too close to rank with confidence."]}, "run_times": {"this_calculation": ["r²SCAN single point with force-theorem magnetic anisotropy, stopped by an error (72 atoms, 12 k-points, spin-polarised): 2.1 min on 16 vCPUs (AMD EPYC).", "r²SCAN single point (72 atoms, 12 k-points, spin-polarised): 49 s on 16 vCPUs (AMD EPYC).", "pymatgen, Ewald sums of magnetic dipoles: 1 s on 4 vCPUs (Intel Xeon).", "Together these used 48 vCPU-minutes."]}}